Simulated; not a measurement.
{"formula": "K4U3O10", "space_group": "Cmmm", "property": "band gap", "method": {"name": "HSE06, without phonons or spin–orbit coupling", "program": "dft", "known_error": "We have no test on such magnets, and in our tests on four magnetic dioxides of actinides HSE06 missed the measured gap by 0.3 eV on average."}, "notes": ["The least direct gap is taken within one spin.", "Spin–orbit coupling, which is left out, splits a partly filled f shell, and may change this gap markedly.", "Coordinates of k are in the reciprocal axes of the conventional cell.", "The remaining notes are on the crystal's structure and ground state.", "The ground state's moments on uranium are the spins alone, without the orbital moments that spin–orbit coupling brings. The real moments on uranium, and their order, may be quite different, or they may vanish.", "r²SCAN+U can choose the wrong magnetic order, or give one to a crystal that really has none.", "With a U, an order of the f orbitals can distort a crystal far more than it really does."], "caution": "The crystal's structure or ground state is in some doubt; see the notes after the results.", "values": {"band_gap_eV": 2.75, "gap_type": "between opposite spins", "valence_top_at": "zone-boundary point k = (0.5, 0.5, 0.5)", "conduction_bottom_at": "zone-boundary point k = (0, 1, 0)", "least_direct_gap_eV": 2.77, "least_direct_gap_at": "zone-boundary point k = (0, 0, 0.5)", "band_gap_with_spin_orbit_eV": null, "sizes_of_the_largest_moments_within_atomic_spheres_μB": {"U": 0.9}}, "structure": {"cell": {"a": 6.103, "b": 30.528, "c": 6.103}, "sites": [["K", "4i", 0, 0.2922, 0], ["K", "4i", 0, 0.4292, 0], ["K", "4j", 0, 0.0708, 0.5], ["K", "4j", 0, 0.2079, 0.5], ["U", "2a", 0, 0, 0], ["U", "2c", 0.5, 0, 0.5], ["U", "4i", 0, 0.1404, 0], ["U", "4j", 0, 0.359, 0.5], ["O", "4i", 0, 0.0715, 0], ["O", "4i", 0, 0.2043, 0], ["O", "4j", 0, 0.2947, 0.5], ["O", "4j", 0, 0.4303, 0.5], ["O", "8o", 0.2481, 0, 0.2481], ["O", "16r", 0.2451, 0.139, 0.2448]], "relaxed_in": "r²SCAN+U (U = 1 eV on uranium)", "starting_structure": "a calculated one from the Alexandria database"}, "ground_state": {"method": "r²SCAN+U", "program": "dft", "energy_above_hull_meV_per_atom": 20, "band_gap_eV": 1.33, "band_gap_with_spin_orbit_eV": 1.07, "magnetic_order": "ferrimagnetic"}, "notes_on_the_results": {"notes": ["The valence top is in the majority spin, and the conduction bottom in the other.", "HSE06 with spin–orbit coupling isn't set up here for magnets. The change that the coupling makes in r²SCAN+U would leave a gap of 2.49 eV, but what it does to this partly filled shell there needn't hold in HSE06.", "The remaining notes are on the crystal's structure and ground state.", "The crystal's structure is within 0.1 Å of space group I4/mmm.", "The crystal's relaxation began in space group I4/mmm with 17 atoms in the primitive cell, and didn't keep that symmetry.", "Against the structure on which the magnetic orders were first compared, the lowest one's relaxation shifts atoms by up to 0.04 Å.", "The ground state's band edges weren't searched for again with spin–orbit coupling, so its gap with that may be too wide."]}, "run_times": {"this_property": ["HSE06 single point with band energies, 2 runs (34 atoms, 20 k-points, bands at 5 k-points, spin-polarised): 8.3 to 9.1 min each on 32 vCPUs (Intel Xeon).", "PBEsol+U single point, 2 runs (34 atoms, 9 k-points, spin-polarised): 46 to 48 s each on 4 vCPUs (AMD EPYC).", "PBEsol+U search for the lowest filling of the orbitals (34 atoms, 9 k-points, spin-polarised, light settings): 5.2 min on 4 vCPUs (Intel Xeon).", "Together these used 9.7 vCPU-hours."]}}